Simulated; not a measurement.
{"material": "amorphous Si₀.₇Nb₀.₃O₁.₈₄N₀.₂ on 4H-SiC", "family": "amorphous insulators on GaN and silicon carbide", "design": {"channel": "4H-SiC", "host": "Si", "guest": "Nb", "share": 0.3, "nitrogen": 0.1}, "what": "one cell of amorphous Si₀.₇Nb₀.₃O₁.₈₄N₀.₂", "formula": "Nb11N7O67Si25", "method": "Quenched from the melt with the learned potential PET-MAD, which also gave the vibrations, and relaxed with its cell in r²SCAN (our DFT code). The gap with vibrations is from one snapshot, so its difference from the gap at rest is noisy. A gap is at Γ. It passes over one filled level for every 20 anions, and up to as many empty ones that are spread over fewer than ten atoms. The optical permittivity is from r²SCAN in VASP.", "check_against_measurements": {"summary": "Barriers for holes were compared with 18 photoemission values from three groups, mostly of simple oxides on GaN. A change of insulator within one group's values was 0.63 eV off, against 1.03 eV for predicting no change, but among the metal oxides alone it was hardly better than predicting no change. Barriers for electrons failed the same check (1.6 eV off, no better than no change), and oxynitrides, the interface's own dipole and the other properties are unchecked.", "properties": {"barrier for holes": {"bar": "missed, with an error in a change of 0.63 eV, where 0.5 was allowed and predicting no change gives 1.03", "least_change_taken_as_resolved": "0.65 eV"}}, "failed": {"barrier for electrons": "an error in a change of 1.63 eV, against a bar of 0.50 and 1.60 for predicting no change"}}, "known_limit": "Against 12 measured cases on GaN and SiC, ten of this method's conduction edges were within about 0.8 eV, as often high as low. MgO's was about 3 eV too low, and that of an oxide of Al and Ti 1.5 eV too high. So a change in the barrier for electrons between insulators was no better than predicting none.", "caveats": ["By our own rule, a cell is partly crystallised if its cations' strongest Bragg peak is over half a perfect crystal's. Glassy ones have 0.15 to 0.4 of it, and some lie between.", "The hybrid's gaps of these glasses can miss those of real films by about 2 eV either way. Silica's is 9.9 eV against a measured 8.9 (Afanas'ev and Stesmans, 2000), and MgO's barriers on GaN are 2.3 eV for holes and 0.1 for electrons, against a measured 1.2 and 2.8 (Supardan and colleagues, 2019)."], "quench_ps": 13.8, "partly_crystallised": false, "density_g_cm3": 3.022, "optical_permittivity_zz": 2.937, "gap_ev": {"r2scan": 3.615, "hse06": 4.58, "dielectric_dependent_pbe0": 6.126, "dielectric_dependent_pbe0_with_vibrations": 5.755}, "cations": {"Nb": {"anions_around": 5.273, "median_bond_angstrom": 1.929}, "Si": {"anions_around": 4.0, "median_bond_angstrom": 1.628}}, "largest_force_left_ev_angstrom": 0.051, "structure_from_learned_potential": {"lattice_angstrom": [[11.789, 0.0, 0.0], [0.0, 11.789, 0.0], [0.0, 0.0, 11.789]], "sites_fractional": [["O", 0.3729, 0.0891, 0.9395], ["O", 0.4297, 0.687, 0.7648], ["O", 0.3675, 0.6406, 0.1231], ["O", 0.1442, 0.1462, 0.2259], ["O", 0.3523, 0.9395, 0.1135], ["Nb", 0.3799, 0.0508, 0.7377], ["O", 0.1857, 0.5391, 0.2124], ["O", 0.0262, 0.0051, 0.7873], ["O", 0.6373, 0.945, 0.5556], ["Si", 0.0183, 0.9509, 0.9162], ["N", 0.2438, 0.8623, 0.4329], ["Nb", 0.0964, 0.8075, 0.0899], ["O", 0.3118, 0.0499, 0.3149], ["O", 0.9735, 0.1797, 0.076], ["Si", 0.7594, 0.335, 0.2347], ["O", 0.7913, 0.784, 0.3203], ["Nb", 0.6301, 0.4496, 0.9626], ["Si", 0.6112, 0.2674, 0.5069], ["Si", 0.7202, 0.6827, 0.2569], ["Si", 0.0052, 0.3163, 0.7386], ["Si", 0.0438, 0.7653, 0.6212], ["O", 0.061, 0.2985, 0.6123], ["O", 0.1769, 0.2313, 0.0183], ["Si", 0.6037, 0.8198, 0.5998], ["O", 0.5306, 0.7666, 0.9546], ["O", 0.4113, 0.454, 0.7201], ["O", 0.7007, 0.1641, 0.5349], ["O", 0.1167, 0.6577, 0.0332], ["O", 0.8172, 0.4183, 0.3279], ["O", 0.0008, 0.8938, 0.3648], ["O", 0.8143, 0.2107, 0.246], ["Si", 0.1015, 0.8573, 0.4532], ["O", 0.3228, 0.3573, 0.9152], ["O", 0.5234, 0.3032, 0.6044], ["N", 0.7971, 0.5153, 0.9421], ["O", 0.998, 0.5922, 0.8489], ["Si", 0.4063, 0.3235, 0.6703], ["Si", 0.1267, 0.9966, 0.6912], ["Si", 0.7424, 0.0311, 0.5381], ["O", 0.7139, 0.1263, 0.0494], ["O", 0.4289, 0.9144, 0.8344], ["O", 0.0812, 0.3479, 0.1858], ["O", 0.6047, 0.7222, 0.1867], ["O", 0.1268, 0.7253, 0.7213], ["O", 0.7923, 0.621, 0.1581], ["Si", 0.0917, 0.224, 0.127], ["O", 0.3357, 0.2654, 0.2943], ["Si", 0.1881, 0.3404, 0.9356], ["O", 0.7864, 0.3937, 0.1124], ["O", 0.5994, 0.8229, 0.7378], ["O", 0.0245, 0.8133, 0.9176], ["N", 0.5063, 0.5458, 0.9151], ["O", 0.8915, 0.0044, 0.943], ["Si", 0.2688, 0.6469, 0.2227], ["Nb", 0.4354, 0.2437, 0.935], ["N", 0.0764, 0.9075, 0.5918], ["Si", 0.8642, 0.9026, 0.3313], ["Si", 0.8425, 0.5188, 0.0817], ["Nb", 0.5147, 0.6522, 0.0691], ["O", 0.8245, 0.5522, 0.518], ["O", 0.8281, 0.0179, 0.647], ["O", 0.2566, 0.7927, 0.9349], ["Si", 0.8056, 0.6511, 0.6127], ["Si", 0.0978, 0.4725, 0.1302], ["O", 0.6934, 0.1109, 0.8132], ["Si", 0.8759, 0.532, 0.8221], ["O", 0.0757, 0.7243, 0.4924], ["N", 0.4031, 0.2112, 0.7619], ["O", 0.9211, 0.4226, 0.7493], ["Si", 0.2408, 0.168, 0.3211], ["Nb", 0.8339, 0.0808, 0.7954], ["O", 0.5889, 0.5136, 0.1071], ["O", 0.7867, 0.5928, 0.7355], ["Nb", 0.4896, 0.2314, 0.248], ["O", 0.9122, 0.7344, 0.6376], ["O", 0.2032, 0.767, 0.2087], ["O", 0.6996, 0.726, 0.5706], ["Si", 0.4025, 0.5583, 0.8107], ["Nb", 0.3769, 0.7916, 0.4166], ["O", 0.8421, 0.9721, 0.2148], ["Nb", 0.2872, 0.9455, 0.9657], ["Si", 0.1772, 0.235, 0.5709], ["Si", 0.4017, 0.9851, 0.2339], ["O", 0.4835, 0.7847, 0.5415], ["O", 0.9662, 0.8078, 0.1536], ["O", 0.9227, 0.2123, 0.7748], ["O", 0.4414, 0.2636, 0.0961], ["Nb", 0.8367, 0.1035, 0.1245], ["O", 0.1155, 0.3243, 0.8212], ["N", 0.1304, 0.9729, 0.0092], ["Si", 0.4961, 0.7939, 0.8227], ["O", 0.9728, 0.5227, 0.1162], ["N", 0.5805, 0.311, 0.9115], ["O", 0.1772, 0.1961, 0.4395], ["O", 0.6711, 0.3898, 0.4811], ["Nb", 0.1396, 0.6665, 0.8734], ["O", 0.1448, 0.45, 0.0027], ["O", 0.1792, 0.1163, 0.6442], ["O", 0.5351, 0.2201, 0.404], ["O", 0.2669, 0.5717, 0.8462], ["O", 0.5045, 0.076, 0.2138], ["O", 0.6217, 0.3244, 0.2342], ["O", 0.4509, 0.8776, 0.3032], ["Si", 0.7469, 0.4891, 0.4232], ["O", 0.3384, 0.6513, 0.3421], ["O", 0.2894, 0.3109, 0.5952], ["O", 0.8102, 0.9857, 0.4282], ["O", 0.4146, 0.0234, 0.5995], ["O", 0.6817, 0.5902, 0.3534], ["O", 0.2336, 0.9702, 0.7781]]}, "structure_after_r2scan": {"lattice_angstrom": [[11.277, -0.302, -0.279], [-0.302, 11.95, -0.372], [-0.279, -0.372, 11.829]], "sites_fractional": [["O", 0.404, 0.0877, 0.9458], ["O", 0.4476, 0.6777, 0.7679], ["O", 0.3618, 0.6545, 0.1139], ["O", 0.1454, 0.1472, 0.2249], ["O", 0.352, 0.9429, 0.1131], ["Nb", 0.4432, 0.0498, 0.7493], ["O", 0.202, 0.5443, 0.2254], ["O", 0.0422, 0.0133, 0.7813], ["O", 0.6403, 0.9287, 0.5481], ["Si", 0.0177, 0.939, 0.888], ["N", 0.2502, 0.8869, 0.4204], ["Nb", 0.097, 0.8093, 0.0677], ["O", 0.3378, 0.0887, 0.3051], ["O", 0.9621, 0.1556, 0.0884], ["Si", 0.7438, 0.3465, 0.2282], ["O", 0.7952, 0.7906, 0.3351], ["Nb", 0.6339, 0.4536, 0.9762], ["Si", 0.6117, 0.2628, 0.5085], ["Si", 0.726, 0.6808, 0.2682], ["Si", 0.9674, 0.2974, 0.747], ["Si", 0.0582, 0.7596, 0.6094], ["O", 0.0275, 0.2694, 0.6243], ["O", 0.1601, 0.2285, 0.0142], ["Si", 0.6074, 0.8116, 0.6057], ["O", 0.5562, 0.7649, 0.9615], ["O", 0.4262, 0.4466, 0.7242], ["O", 0.6964, 0.1614, 0.5492], ["O", 0.1006, 0.6588, 0.0083], ["O", 0.8214, 0.4115, 0.3323], ["O", 0.0051, 0.9092, 0.3652], ["O", 0.7756, 0.2156, 0.2182], ["Si", 0.1075, 0.8637, 0.4512], ["O", 0.3101, 0.3476, 0.9038], ["O", 0.5102, 0.2933, 0.5934], ["N", 0.8079, 0.5188, 0.9474], ["O", 0.0057, 0.5696, 0.8185], ["Si", 0.4031, 0.3155, 0.6762], ["Si", 0.1469, 0.9991, 0.6937], ["Si", 0.7396, 0.0319, 0.5485], ["O", 0.7283, 0.0914, 0.995], ["O", 0.4436, 0.9025, 0.8453], ["O", 0.0786, 0.3434, 0.1892], ["O", 0.6067, 0.7227, 0.2016], ["O", 0.1475, 0.7067, 0.699], ["O", 0.8037, 0.6303, 0.1672], ["Si", 0.0894, 0.2192, 0.1288], ["O", 0.3271, 0.293, 0.3176], ["Si", 0.1754, 0.3382, 0.9391], ["O", 0.7793, 0.4074, 0.1141], ["O", 0.6179, 0.8259, 0.7444], ["O", 0.0294, 0.8042, 0.8779], ["N", 0.5098, 0.5446, 0.9232], ["O", 0.8797, 0.97, 0.9081], ["Si", 0.2726, 0.6651, 0.2207], ["Nb", 0.4291, 0.2448, 0.9431], ["N", 0.0956, 0.8989, 0.5951], ["Si", 0.862, 0.9152, 0.3413], ["Si", 0.8523, 0.5291, 0.0888], ["Nb", 0.5169, 0.6566, 0.0697], ["O", 0.8364, 0.5506, 0.5252], ["O", 0.8145, 0.0201, 0.669], ["O", 0.2628, 0.79, 0.928], ["Si", 0.8087, 0.6487, 0.6199], ["Si", 0.108, 0.4674, 0.1445], ["O", 0.6234, 0.0704, 0.7861], ["Si", 0.8692, 0.5214, 0.8174], ["O", 0.074, 0.7294, 0.4731], ["N", 0.4145, 0.2086, 0.7663], ["O", 0.8783, 0.399, 0.7476], ["Si", 0.2385, 0.1833, 0.3307], ["Nb", 0.7851, 0.0696, 0.8193], ["O", 0.5888, 0.5226, 0.1162], ["O", 0.7824, 0.5923, 0.7379], ["Nb", 0.4711, 0.2417, 0.25], ["O", 0.9224, 0.7348, 0.6405], ["O", 0.188, 0.7674, 0.2012], ["O", 0.6968, 0.7145, 0.5738], ["Si", 0.4102, 0.5538, 0.811], ["Nb", 0.3939, 0.8317, 0.4193], ["O", 0.8262, 0.9768, 0.2246], ["Nb", 0.2982, 0.9451, 0.9538], ["Si", 0.1561, 0.2276, 0.579], ["Si", 0.4175, 0.0042, 0.2265], ["O", 0.4743, 0.7787, 0.5532], ["O", 0.9569, 0.8294, 0.1116], ["O", 0.8814, 0.2001, 0.8013], ["O", 0.4056, 0.2725, 0.1039], ["Nb", 0.8161, 0.0938, 0.1249], ["O", 0.081, 0.325, 0.8336], ["N", 0.1347, 0.9676, 0.989], ["Si", 0.5156, 0.7897, 0.8306], ["O", 0.9845, 0.5254, 0.1378], ["N", 0.5871, 0.3061, 0.9386], ["O", 0.1618, 0.1975, 0.4421], ["O", 0.6762, 0.3859, 0.4876], ["Nb", 0.1448, 0.6635, 0.8534], ["O", 0.1538, 0.4476, 0.0187], ["O", 0.1766, 0.112, 0.6341], ["O", 0.5468, 0.2112, 0.3929], ["O", 0.271, 0.5642, 0.8417], ["O", 0.5173, 0.0968, 0.1899], ["O", 0.602, 0.3479, 0.2375], ["O", 0.4726, 0.9164, 0.3098], ["Si", 0.7519, 0.484, 0.4274], ["O", 0.3581, 0.6928, 0.3338], ["O", 0.2693, 0.3126, 0.6155], ["O", 0.8181, 0.0008, 0.4415], ["O", 0.4305, 0.0133, 0.6054], ["O", 0.6924, 0.5832, 0.3552], ["O", 0.2637, 0.9858, 0.7793]]}, "run_times": ["r²SCAN and HSE06 on the channel's crystal in our DFT code (8 atoms): 8 s on 16 vCPUs (Intel Xeon).", "melt, quench and vibrations of the glass with PET-MAD, 6 runs (110 atoms): 2,064 to 2,409 s each on 4 vCPUs (AMD EPYC).", "r²SCAN relaxation of the glass in our DFT code, 6 runs (110 atoms): 165 to 883 s each on 16 vCPUs (AMD EPYC, Intel Xeon).", "levels of the glass in our DFT code, once with HSE06 and twice with dielectric-dependent PBE0, 6 runs (110 atoms): 174 to 503 s each on 16 vCPUs (AMD EPYC, Intel Xeon).", "melt and quench of the insulator on the channel with PET-MAD, 10 runs (283 atoms): 642 to 3,056 s each on 16 vCPUs (AMD EPYC, Intel Xeon).", "r²SCAN relaxation of the stack in our DFT code, 10 runs (379 atoms): 185 to 253 s each on 16 vCPUs (AMD EPYC)."]}